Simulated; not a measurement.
{"formula": "KNbO3", "space_group": "P4mm", "property": "lattice thermal conductivity", "of": {"temperature_K": 300}, "method": {"name": "harmonic phonons by finite displacements in r²SCAN", "program": "Our DFT code for the forces and phonopy 4.13 for the interpolation, with our own scripts for the force constants and sums", "known_error": "In our tests of r²SCAN, 11 of 136 crystals with a measured structure had an imaginary mode, and in 7 crystals whose lowest mode was at 20i to 73i cm⁻¹, VASP's lay within 9 cm⁻¹ of it."}, "notes": ["The remaining notes are on the crystal's structure and ground state.", "The gap in r²SCAN is typically 20 to 30% too narrow, by our tests."], "caution": "Some of these results are doubtful; see the notes after them.", "values": {"conductivity_W_per_m_K": null}, "structure": {"cell": {"a": 3.975, "c": 4.107}, "sites": [["K", "1a", 0, 0, 0], ["Nb", "1b", 0.5, 0.5, 0.4829], ["O", "1b", 0.5, 0.5, 0.0337], ["O", "2c", 0.5, 0, 0.5269]], "relaxed_in": "r²SCAN", "starting_structure": "a calculated one from the Materials Project"}, "ground_state": {"method": "r²SCAN", "program": "our DFT code", "energy_above_hull_meV_per_atom": 0, "magnetic_order": "none"}, "notes_on_the_results": {"notes": ["No conductivity was calculated, since the Boltzmann equation needs every phonon to be real.", "There are imaginary modes at 5 of the 10 wavevectors that were calculated. The lowest calculated mode is 123i cm⁻¹ at Γ. It has 63% of its kinetic energy on O and 36% on Nb, and moves the atoms mostly perpendicular to c. O moves furthest. So the crystal would distort at 0 K, unless zero-point motion prevents it. Heat can make such a structure stable, which harmonic phonons can't show."]}, "run_times": {"this_property": ["Our DFT code, r²SCAN single point, 9 runs (5 atoms, 8×8×8 k-mesh): 22 to 35 s each on 4 vCPUs (Intel Xeon), summing to 4.2 min.", "Our DFT code, r²SCAN single point, 48 runs: from 10 s (10 atoms, 256 k-points) to 40 s (20 atoms, 128 k-points) on 16 vCPUs (Intel Xeon), summing to 17 min.", "Our DFT code, r²SCAN DFPT permittivity and Born charges with their ground state (5 atoms, 250 k-points, further k-points of its own for the field's response): 35 s on 4 vCPUs (Intel Xeon).", "phonopy, phonon spectrum and thermal properties from given force constants (5 atoms): 1 s on 4 vCPUs (AMD EPYC).", "phonopy, phonon density of states from given force constants (5 atoms): 1 s on 4 vCPUs (AMD EPYC).", "Together these used 4.7 vCPU-hours."]}}